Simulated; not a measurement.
{"material": "amorphous La₂Hf₂O₇", "defect": "interstitial H", "method": "These results are calculated by density functional theory, in the hybrid HSE06 unless a key names another functional. The film is modelled by 6 periodic cells, with no surface, which were chosen from 8 for a low energy and a wide gap. First the learned potential PET-MAD-S 1.6 quenched them from the melt at about 80 K/ps, with springs to keep hot anions from pairing. r²SCAN then aged each by keeping whichever of over 100 local disturbances lowered it, and r²SCAN+rVV10 relaxed it to zero stress. Plain r²SCAN then relaxed its atoms once more. Each site is a random hollow of a cell. The film only relaxes about the defect, and isn't melted or annealed with it, so an impurity that was there during growth may be bonded otherwise. The search can move the defect by a bond or more, and to another place at each charge. Our plane-wave PAW DFT code relaxed each charge at fixed volume and spin, first in r²SCAN (500 eV) from distorted starts and from the neighbouring charges' structures, and then in HSE06 (450 eV) from the best of those, at Γ. Spin–orbit coupling and zero-point motion are left out. Charged cells have Kumagai and Oba's correction, and vertical levels that of Gake et al., both in our own code, with the film's dielectric constants from perturbation theory in r²SCAN, at Γ in one to three of its cells.", "known_error": "In our tests, mostly on vacancies, H and main-group guests in oxides and nitrides, a site's thermodynamic level in HSE06 moved by 0.05 eV in VASP at the same structures (root mean square), by 0.2 in a cell four times as large, and by 0.2 with 60% more starts, which moved a mean of six sites by 0.1. Most hardly moved, and a few by 1 eV or more. Those starts moved HSE06's vertical levels by 0.4 eV, and formation energies in both HSE06 and r²SCAN by 0.2, apart from two sites in Si₃N₄. Where we compared them, HSE06's gaps of such cells lay from about 1.5 eV under measured ones (SiO₂ and AlN) to about 1 over (Nb₂O₅), so whether a level near an edge is in a real film's gap isn't settled.", "check_against_measurements": "In HSE06, eleven vertical levels in amorphous oxides were 0.9 eV from measured absorption, photoemission and detrapping energies (root mean square), which misses our bar of 0.6, though an absorption also has the attraction that these leave out. The error in a change was 1.2 eV, against 2.1 for predicting none. HSE06's thermodynamic levels in two silicate glasses failed against redox potentials in melts: under 80% of pairs were in order, and changes were worse than predicting none. A melt compensates each charge and these cells don't, and the errors follow the defect's charge, by about 1 eV for each unit.", "definitions": "A level is the Fermi level at which two relaxed charges are equal in energy, whatever barrier lies between them. A vertical level keeps the atoms of its first charge, and has no attraction between electron and hole. Each method's edges are its own highest filled and lowest empty levels of the same cell with nothing added. They can be tail states, and they and the film's own traps can lie on the miscoordinated atoms that a fast quench leaves. U is the level at which a charge gains an electron less that at which it loses one. It is given only at sites where every carrier is on or beside the defect, so its mean needn't be the difference of the mean levels. A carrier counts as spread if under about half of it lies in a sphere of 15 atoms' volume. So small a cell can't hold a shallow, hydrogen-like state. A state with no unpaired electron is spin-restricted. Each method has its own state of each charge, which is the lowest that it found, except that one with a spread carrier has to be 0.7 eV lower to count, and one with a carrier trapped elsewhere 0.5 eV. Charges that weren't tried can be lower, as the film itself can trap further carriers. A bond is any contact within 0.45 Å of the covalent radii's sum that no third atom bridges at over 80°. Formation energies have the Fermi level at the method's own valence edge, and exchange atoms with H₂ molecules. They leave out what the glass itself gained, where undoing the defect shows a gain.", "charges_tried": ["+1", "0", "−1"], "sites": 6, "levels": [{"charges": "+1/0", "above_valence_edge_in_hse06_ev": {"mean": 4.67, "standard_deviation": 0.42, "sites": 6}, "below_conduction_edge_in_hse06_ev": {"mean": 0.66, "standard_deviation": 0.41, "sites": 6}, "above_valence_edge_by_site_in_hse06_ev": [5.06, 4.26, 4.83, 4.14, 5.17, 4.57], "above_valence_edge_where_all_carriers_are_on_or_beside_the_defect_in_hse06_ev": {"mean": 5.02, "standard_deviation": 0.18, "sites": 3}, "above_valence_edge_in_r2scan_ev": {"mean": 3.79, "standard_deviation": 0.38, "sites": 6}, "notes_on_hse06": ["At 3 of the 6 sites a carrier lies mainly on the film's atoms beyond the defect's first neighbours at charge 0, in a trap that the film has anyway or that the defect made."]}, {"charges": "0/−1", "above_valence_edge_in_hse06_ev": {"mean": 2.55, "standard_deviation": 0.56, "sites": 6}, "below_conduction_edge_in_hse06_ev": {"mean": 2.78, "standard_deviation": 0.59, "sites": 6}, "above_valence_edge_by_site_in_hse06_ev": [2.0, 3.4, 1.92, 2.76, 2.44, 2.81], "above_valence_edge_where_all_carriers_are_on_or_beside_the_defect_in_hse06_ev": {"mean": 2.12, "standard_deviation": 0.28, "sites": 3}, "above_valence_edge_in_r2scan_ev": {"mean": 1.83, "standard_deviation": 0.48, "sites": 6}, "notes_on_hse06": ["At 3 of the 6 sites a carrier lies mainly on the film's atoms beyond the defect's first neighbours at charge 0, in a trap that the film has anyway or that the defect made."]}, {"charges": "+1/−1", "above_valence_edge_in_hse06_ev": {"mean": 3.61, "standard_deviation": 0.19, "sites": 6}, "below_conduction_edge_in_hse06_ev": {"mean": 1.72, "standard_deviation": 0.23, "sites": 6}, "above_valence_edge_by_site_in_hse06_ev": [3.53, 3.83, 3.37, 3.45, 3.81, 3.69], "above_valence_edge_in_r2scan_ev": {"mean": 2.81, "standard_deviation": 0.17, "sites": 6}}], "vertical_levels": [{"from_charge": "0", "to_charge": "+1", "above_valence_edge_in_hse06_ev": {"mean": 3.4, "standard_deviation": 0.17, "sites": 3}, "below_conduction_edge_in_hse06_ev": {"mean": 1.95, "standard_deviation": 0.22, "sites": 3}, "above_valence_edge_by_site_in_hse06_ev": [3.53, null, 3.2, null, 3.47, null], "notes_on_hse06": ["At 3 of the 6 sites there is no value, as a carrier lay away from the defect, the orbital nearest the gap wasn't the defect's, the changed state wasn't found on it, or a calculation failed. The mean leaves such sites out."]}, {"from_charge": "−1", "to_charge": "0", "above_valence_edge_in_hse06_ev": {"mean": 0.16, "standard_deviation": 0.17, "sites": 6}, "below_conduction_edge_in_hse06_ev": {"mean": 5.17, "standard_deviation": 0.18, "sites": 6}, "above_valence_edge_by_site_in_hse06_ev": [0.0, 0.3, 0.11, -0.01, 0.41, 0.14], "notes_on_hse06": ["At 2 of the 6 sites it lies within the valence band."]}], "u_by_charge_in_hse06_ev": {"0": {"mean": -2.9, "standard_deviation": 0.16, "sites": 3}}, "states_in_hse06": [{"charge": "+1", "sites_by_where_its_carriers_lie": {"on or beside the defect": 6}, "sites_where_it_is_the_lowest_of_the_charges_tried_somewhere_in_the_gap": 6, "sites_by_unpaired_electrons": {"0": 6}, "bonds_of_the_added_H": {"O": {"mean_number": 1.0, "mean_length_angstrom": 0.98}, "La": {"mean_number": 0.3, "mean_length_angstrom": 2.62}, "Hf": {"mean_number": 0.3, "mean_length_angstrom": 2.37}}, "formation_energy_in_hse06_ev": {"mean": -3.17, "standard_deviation": 0.34, "sites": 6}, "formation_energy_in_r2scan_ev": {"mean": -2.36, "standard_deviation": 0.33, "sites": 6}}, {"charge": "0", "sites_by_where_its_carriers_lie": {"on or beside the defect": 3, "some trapped elsewhere in the film": 3}, "sites_where_it_is_the_lowest_of_the_charges_tried_somewhere_in_the_gap": 0, "sites_by_unpaired_electrons": {"1": 6}, "sites_by_element_with_most_spin": {"H": 3, "La": 2, "Hf": 1}, "the_guests_spin_and_bonds_are_of": "the 3 of these sites with no carrier elsewhere", "spin_on_the_added_H_where_the_state_has_unpaired_electrons": {"mean": 0.34, "standard_deviation": 0.01, "sites": 3}, "bonds_of_the_added_H": {"O": {"mean_number": 1.0, "mean_length_angstrom": 1.0}, "La": {"mean_number": 0.7, "mean_length_angstrom": 2.64}}, "formation_energy_in_hse06_ev": {"mean": 1.5, "standard_deviation": 0.33, "sites": 6}, "formation_energy_in_r2scan_ev": {"mean": 1.43, "standard_deviation": 0.33, "sites": 6}}, {"charge": "−1", "sites_where_it_is_the_lowest_of_the_charges_tried_somewhere_in_the_gap": 6, "sites_by_unpaired_electrons": {"0": 6}, "bonds_of_the_added_H": {"La": {"mean_number": 2.2, "mean_length_angstrom": 2.42}, "Hf": {"mean_number": 1.0, "mean_length_angstrom": 2.21}}, "formation_energy_in_hse06_ev": {"mean": 4.05, "standard_deviation": 0.31, "sites": 6}, "formation_energy_in_r2scan_ev": {"mean": 3.26, "standard_deviation": 0.3, "sites": 6}}], "film": {"cells": 6, "atoms_in_a_cell": {"Hf": 20, "La": 20, "O": 70}, "atoms_of_all_its_cells_by_number_of_bonds_in_r2scan": {"Hf": {"5": 11, "6": 97, "7": 12}, "La": {"5": 4, "6": 22, "7": 49, "8": 41, "9": 4}, "O": {"2": 1, "3": 117, "4": 283, "5": 19}}, "density_in_r2scan_rvv10_g_per_cm3": 7.65, "static_dielectric_constant_in_r2scan": 21.95, "electronic_dielectric_constant_in_r2scan": 4.19, "gap_in_hse06_ev": 5.33, "gap_in_r2scan_ev": 4.24, "cells_found_to_trap_one_hole_stably_with_nothing_added_in_hse06": "6 of 6", "level_of_that_hole_above_valence_edge_in_hse06_ev": {"mean": 0.78, "standard_deviation": 0.09, "sites": 6}, "cells_found_to_trap_one_electron_stably_with_nothing_added_in_hse06": "6 of 6", "level_of_that_electron_above_valence_edge_in_hse06_ev": {"mean": 4.6, "standard_deviation": 0.2, "sites": 6}}, "run_times": ["a batch of r²SCAN relaxations in our DFT code, 150 runs (110 to 111 atoms): 16 to 1,293 s each on 16 vCPUs (AMD EPYC, Intel Xeon).", "a batch of HSE06 relaxations in our DFT code, 41 runs (2 to 111 atoms): 13 to 1,332 s each on 16 vCPUs (AMD EPYC).", "a batch of HSE06 single points in our DFT code, 6 runs (111 atoms): 130 to 202 s each on 16 vCPUs (AMD EPYC)."]}